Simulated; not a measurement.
{"reaction": "Sn(NEt2)4 + NH3 → Sn(NH2)(NEt2)3 + HNEt2", "what": "Exchange of NEt2 in tetrakis(diethylamido)tin with NH3, in the gas", "ligands": {"NEt2": "diethylamido", "NH2": "amido"}, "about": "Each species is calculated as one uncharged molecule in vacuum, in its lowest form found, whatever its form in a real solid, liquid or vapour. Molecules are chosen to fill series, and some have never been made.", "series": ["Exchange of NEt2 in M(NEt2)4 with NH3, in the gas", "Exchange of X in SnX4 with NH3, in the gas", "Exchange of NEt2 in Sn(NEt2)4 with a co-reactant, in the gas"], "method": {"program": "The DFT code, in Gaussian basis sets, with all electrons and scalar relativity (X2C).", "structures": "Shapes, conformers and spins were searched with the learned potential OrbMol-v2. The lowest few of each spin were then relaxed in PBE0-D3(BJ), which also gave the harmonic vibrations. That used x2c-TZVPPall on C and H, and the energies' basis on other atoms.", "energies": "Single points on those structures, each with a search for lower electronic states, in x2c-TZVPPall (quadruple zeta from K on) with added diffuse functions, and with no counterpoise correction. Open shells are unrestricted, and so is a singlet where that lowers it. Each species has the spin that is lowest in ωB97M-V, which is the main method. ωB97M(2) is a double hybrid.", "thermal_terms": "An ideal gas at 1 bar, of rigid rotors with PBE0-D3(BJ)'s unscaled harmonic vibrations. The entropy of modes under about 100 cm⁻¹ is damped by Grimme's formula. Only one conformer counts, so entropies and free energies of floppy molecules are rough. All the methods share these terms, and the spin–orbit shift.", "charges_and_bond_orders": "Intrinsic charges and spin populations come from the DFT code's own form of intrinsic atomic orbitals, and bond orders are Wiberg–Mayer indices in similar orbitals.", "spin_orbit_coupling": "Its shift is that of self-consistent two-component PBE0, in a triple-zeta basis with spin–orbit core potentials on heavy atoms. A light degenerate radical has its first-order lowering instead, and a free F, Cl or Br atom has its hydride's shift plus that lowering (an atom's from the DFT code's built-in PBE atom)."}, "check_against_measurements": "This reaction counts as unchecked, as the check had too few cases like it. On 30 measured exchange enthalpies (nearly all the mean, per ligand, of replacing all of a centre's halides, methyls or hydrides with HF or water), ωB97M-V is off by a mean of 5 kJ/mol (11%), and passes the marks that were set beforehand.", "check_of_the_search": "Of 139 random reactions that were searched again, with 2.5 times the effort and other random starts, 0 of 263 species and 2 of 32 saddles came out over 4 kJ/mol lower. The largest fall in a barrier was 41 kJ/mol (13%). The reaction enthalpies moved by a mean of 0.1 kJ/mol (0.04%). That leaves out 1 whose repeat hadn't ended.", "products_less_reactants": {"enthalpy_at_298_K_kJ_per_mol": {"ωB97M-V": -2.4, "PBE0-D3(BJ)": -4.9, "r²SCAN-D4": -8.1, "ωB97M(2)": -3.3}, "agreement": "The 4 values leave its sign open, as at least one is within 4 kJ/mol of zero. They span 6 kJ/mol.", "its_parts_kJ_per_mol": {"ωB97M-V electronic energy": -1.9, "spin–orbit shift": 0.0, "PBE0-D3(BJ) zero-point energy": 2.2, "heating to 298 K": -2.7}, "PBE0-D3(BJ)_entropy_at_298_K_J_per_mol_K": 54, "ωB97M-V_Gibbs_energy_at_1_bar_kJ_per_mol": {"298 K": -19, "500 K": -30, "700 K": -42}, "D3(BJ)_dispersion's_part_of_PBE0's_value_kJ_per_mol": 24.8}, "barrier": {"path": "One step, in the reactant's spin, in which one molecule of the co-reactant binds to the centre, and passes a hydrogen to the leaving ligand's donor atom. No other mechanism was searched, and one may be faster. Any complex of the two reactants isn't calculated here. Where a Lewis acid meets a base such as NH3 or H2O, the barrier from their complex can be higher by 100 kJ/mol or more.", "search": "It's the lowest found in 48 tries with the learned potential OrbMol-v2, refined in PBE0-D3(BJ). Only the potential's own saddle, which lies close by, was followed downhill to both sides.", "check_against_measurements": "This kind of step is unchecked, as the check had no such case. A check on 9 measured activation energies (of β-hydride elimination from alkyls of B, Al and Ga, and of the decay of SiH4, Si2H6 and GeH4) missed its marks, as only 5 gave a saddle in PBE0. With ωB97M-V added for such saddles, 9 of the same cases give one, and ωB97M-V is off by a mean of 10 kJ/mol (6.3%), and most on Si2H6, whose saddle lies under its products. Its changes between like molecules are 83% off, and too few are clear for a verdict.", "from_the_separate_reactants_to_the_saddle_without_tunnelling": {"enthalpy_at_298_K_kJ_per_mol": {"ωB97M-V": 42.5, "PBE0-D3(BJ)": 30.2, "r²SCAN-D4": 22.5, "ωB97M(2)": 43.1}, "agreement": "The 4 values agree on its sign. They span 21 kJ/mol, or 48% of ωB97M-V's.", "its_parts_kJ_per_mol": {"ωB97M-V electronic energy": 48.6, "spin–orbit shift": 0.2, "PBE0-D3(BJ) zero-point energy": -1.1, "heating to 298 K": -5.2}, "PBE0-D3(BJ)_entropy_at_298_K_J_per_mol_K": -165, "ωB97M-V_Gibbs_energy_at_1_bar_kJ_per_mol": {"298 K": 92, "500 K": 125, "700 K": 158}, "D3(BJ)_dispersion's_part_of_PBE0's_value_kJ_per_mol": -18.2}, "saddle_in_PBE0-D3(BJ)": {"imaginary_wavenumber_cm⁻¹": 1194, "breaking": [{"bond": "N–H", "length_Å": 1.3, "order": 0.44}, {"bond": "Sn–N", "length_Å": 2.236, "order": 0.49}], "forming": [{"bond": "N–H", "length_Å": 1.274, "order": 0.43}, {"bond": "Sn–N", "length_Å": 2.276, "order": 0.42}], "moving_hydrogen's_intrinsic_charge_e": 0.29, "centre's_intrinsic_charge_e": 1.44, "atoms_Å": "Sn 0.000 0.000 0.000; C 1.007 1.364 -3.249; C -0.109 0.361 -2.979; N -0.851 0.586 -1.757; C -1.779 1.694 -1.805; C -3.075 1.358 -2.528; H 1.508 1.148 -4.196; H 1.751 1.327 -2.450; H 0.621 2.384 -3.304; H -0.802 0.352 -3.831; H 0.326 -0.643 -2.946; H -1.328 2.582 -2.274; H -2.008 1.993 -0.780; H -2.894 1.050 -3.560; H -3.739 2.226 -2.555; H -3.596 0.543 -2.023; C 3.422 -2.174 -0.073; C 2.806 -0.967 -0.770; N 2.034 -0.099 0.085; C 2.776 0.589 1.113; C 3.826 1.559 0.588; H 3.960 -2.801 -0.788; H 4.131 -1.875 0.700; H 2.654 -2.784 0.409; H 2.166 -1.314 -1.583; H 3.609 -0.399 -1.259; H 2.062 1.146 1.720; H 3.264 -0.121 1.800; H 4.625 1.047 0.048; H 4.287 2.103 1.415; H 3.371 2.284 -0.090; C 0.190 -1.886 2.861; C -1.270 -1.734 2.493; N -1.439 -1.294 1.120; C -2.833 -1.148 0.712; C -3.570 0.047 1.286; H 0.292 -2.251 3.884; H 0.717 -0.932 2.796; H 0.696 -2.592 2.199; H -1.784 -2.699 2.612; H -1.753 -1.048 3.198; H -2.841 -1.081 -0.381; H -3.369 -2.071 0.973; H -3.631 0.005 2.375; H -3.075 0.979 1.010; H -4.591 0.075 0.900; C -0.567 4.154 0.689; C 0.310 2.913 0.608; N -0.312 1.706 1.110; C -0.804 1.769 2.462; C 0.228 2.075 3.542; H -0.069 4.996 0.205; H -0.767 4.444 1.723; H -1.526 3.993 0.193; H 0.577 2.745 -0.440; H 1.262 3.135 1.118; H -1.607 2.518 2.540; H -1.281 0.819 2.694; H -0.257 2.144 4.519; H 0.734 3.026 3.360; H 0.992 1.298 3.602; N -0.105 -2.140 -0.767; H -0.896 -2.063 0.262; H 0.696 -2.753 -0.709; H -0.544 -2.262 -1.669"}}, "rates": {"method": "Transition-state theory for this one path, with no tunnelling or recrossing, for a free precursor molecule in 100 Pa of the co-reactant. It's capped where the step or its reverse would outrun the collisions of hard spheres 5 Å across. Where the two bind by over about 90 kJ/mol, most of the precursor can be held as their complex, and reacts more slowly than this. It's the forward rate alone, in the high-pressure limit, so a small molecule at a reactor's pressure can be far slower, and a surface far faster. The rates aren't checked against measurements, and an error of 10 kJ/mol changes one 8-fold at 300 °C. The methods share their entropies, whose error can be tenfold too, and isn't in the spread.", "200 °C": {"log10_of_the_rate_per_s": {"ωB97M-V": -3.3, "PBE0-D3(BJ)": -2.0, "r²SCAN-D4": -1.1, "ωB97M(2)": -3.4}, "spread_across_methods_in_powers_of_ten": 2.3, "in_ωB97M-V": {"set_by": "the saddle", "ΔH_kJ_per_mol": 43, "log10_of_the_prefactor_of_exp(−ΔH/RT)_per_s": 1.4}}, "300 °C": {"log10_of_the_rate_per_s": {"ωB97M-V": -2.4, "PBE0-D3(BJ)": -1.3, "r²SCAN-D4": -0.6, "ωB97M(2)": -2.5}, "spread_across_methods_in_powers_of_ten": 1.9, "in_ωB97M-V": {"set_by": "the saddle", "ΔH_kJ_per_mol": 44, "log10_of_the_prefactor_of_exp(−ΔH/RT)_per_s": 1.6}}, "400 °C": {"log10_of_the_rate_per_s": {"ωB97M-V": -1.8, "PBE0-D3(BJ)": -0.8, "r²SCAN-D4": -0.2, "ωB97M(2)": -1.8}, "spread_across_methods_in_powers_of_ten": 1.6, "in_ωB97M-V": {"set_by": "the saddle", "ΔH_kJ_per_mol": 45, "log10_of_the_prefactor_of_exp(−ΔH/RT)_per_s": 1.7}}}, "species": [{"species": "Sn(NEt2)4", "name": "tetrakis(diethylamido)tin", "formula": "C16H40N4Sn", "spin": "singlet", "starts_relaxed": {"by the learned potential": 68, "by DFT, until clearly higher": 2}, "in_PBE0-D3(BJ)": {"bonds_to_the_centre": [{"ligand": "NEt2", "count": 3, "distances_Å": {"Sn–N": 2.021}, "bond_order": 0.8, "relaxed_force_constant_N_per_m": 277, "ligand's_intrinsic_charge_e": -0.36}, {"ligand": "NEt2", "count": 1, "distances_Å": {"Sn–N": 2.047}, "bond_order": 0.76, "relaxed_force_constant_N_per_m": 237, "ligand's_intrinsic_charge_e": -0.35}], "angles_degrees": {"N–Sn–N": [103, 106, 109, 114, 116]}, "centre's_charge_e": {"intrinsic": 1.44, "Bader": 2.17}, "dipole_moment_D": 0.48, "highest_filled_level_eV": -5.66, "orbital_gap_eV": 5.44, "zero_point_energy_kJ_per_mol": 1459.1, "entropy_at_298_K_J_per_mol_K": 787, "strongest_harmonic_infrared_bands_[cm⁻¹,km/mol]": [[1046, 140], [1238, 170], [2948, 169], [3115, 162], [3122, 192]], "atoms_Å": "Sn 0.000 0.000 0.000; C 0.001 1.884 -3.501; C 0.044 0.453 -2.985; N -0.808 0.178 -1.844; C -2.204 0.529 -1.992; C -2.910 -0.237 -3.099; H 0.720 2.011 -4.313; H 0.250 2.595 -2.711; H -0.983 2.149 -3.892; H -0.206 -0.227 -3.812; H 1.071 0.212 -2.700; H -2.340 1.608 -2.164; H -2.714 0.319 -1.048; H -2.491 -0.004 -4.080; H -3.971 0.021 -3.124; H -2.819 -1.314 -2.945; C 1.844 -3.182 -0.256; C 1.970 -1.922 -1.103; N 1.871 -0.664 -0.385; C 2.956 -0.370 0.529; C 4.256 -0.018 -0.179; H 1.939 -4.073 -0.881; H 2.620 -3.235 0.510; H 0.872 -3.213 0.241; H 1.189 -1.937 -1.870; H 2.920 -1.950 -1.653; H 2.656 0.473 1.156; H 3.146 -1.202 1.223; H 4.624 -0.847 -0.787; H 5.033 0.224 0.549; H 4.115 0.843 -0.835; C 0.415 -1.337 2.908; C -0.976 -1.643 2.391; N -1.145 -1.341 0.990; C -2.193 -2.079 0.328; C -3.603 -1.741 0.795; H 0.480 -1.547 3.977; H 0.680 -0.283 2.772; H 1.164 -1.940 2.393; H -1.172 -2.716 2.535; H -1.715 -1.121 3.020; H -2.114 -1.911 -0.749; H -2.027 -3.158 0.478; H -3.732 -1.956 1.857; H -3.823 -0.682 0.643; H -4.343 -2.326 0.244; C 1.825 2.867 -0.292; C 0.456 2.939 0.351; N 0.113 1.733 1.084; C -0.937 1.947 2.064; C -2.298 2.352 1.514; H 2.028 3.777 -0.861; H 1.905 2.023 -0.982; H 2.602 2.750 0.464; H 0.444 3.772 1.067; H -0.288 3.198 -0.419; H -1.057 1.039 2.659; H -0.590 2.723 2.761; H -3.009 2.512 2.328; H -2.702 1.571 0.867; H -2.242 3.275 0.935"}}, {"species": "NH3", "name": "ammonia", "formula": "H3N", "smiles": "N", "spin": "singlet"}, {"species": "Sn(NH2)(NEt2)3", "name": "amidotris(diethylamido)tin", "formula": "C12H32N4Sn", "spin": "singlet", "starts_relaxed": {"by the learned potential": 88, "by DFT, until clearly higher": 2}, "in_PBE0-D3(BJ)": {"bonds_to_the_centre": [{"ligand": "NH2", "count": 1, "distances_Å": {"Sn–N": 2.029}, "bond_order": 0.82, "relaxed_force_constant_N_per_m": 259, "ligand's_intrinsic_charge_e": -0.37}, {"ligand": "NEt2", "count": 1, "distances_Å": {"Sn–N": 2.022}, "bond_order": 0.78, "relaxed_force_constant_N_per_m": 271, "ligand's_intrinsic_charge_e": -0.36}, {"ligand": "NEt2", "count": 2, "distances_Å": {"Sn–N": 2.035}, "bond_order": 0.77, "relaxed_force_constant_N_per_m": 253, "ligand's_intrinsic_charge_e": -0.36}], "angles_degrees": {"N–Sn–N": [108, 110, 111]}, "centre's_charge_e": {"intrinsic": 1.46, "Bader": 2.18}, "dipole_moment_D": 1.1, "highest_filled_level_eV": -5.82, "orbital_gap_eV": 5.59, "zero_point_energy_kJ_per_mol": 1159.4, "entropy_at_298_K_J_per_mol_K": 700, "strongest_harmonic_infrared_bands_[cm⁻¹,km/mol]": [[1196, 165], [2926, 171], [2944, 218], [2985, 139], [3129, 139]], "atoms_Å": "Sn 0.000 0.000 0.000; N -1.730 0.487 0.940; H -1.723 0.135 1.890; H -2.528 0.068 0.478; C -1.692 1.697 -2.137; C -0.226 2.048 -2.274; N 0.585 1.513 -1.207; C 2.007 1.702 -1.395; C 2.469 3.134 -1.160; H -2.268 2.134 -2.954; H -1.844 0.612 -2.177; H -2.095 2.067 -1.193; H -0.132 3.142 -2.305; H 0.142 1.688 -3.252; H 2.547 1.047 -0.704; H 2.306 1.389 -2.409; H 2.225 3.451 -0.145; H 1.992 3.828 -1.854; H 3.549 3.217 -1.300; C 1.799 -1.992 -2.613; C 0.323 -1.636 -2.487; N -0.221 -1.667 -1.146; C -0.354 -2.996 -0.595; C -1.059 -3.019 0.745; H 2.009 -2.992 -2.231; H 2.418 -1.282 -2.059; H 2.114 -1.965 -3.659; H 0.170 -0.637 -2.905; H -0.266 -2.321 -3.113; H -0.925 -3.607 -1.309; H 0.618 -3.503 -0.482; H -1.151 -4.044 1.107; H -0.501 -2.457 1.500; H -2.059 -2.590 0.670; C 0.921 1.894 2.491; C 1.959 0.842 2.166; N 1.427 -0.279 1.420; C 2.403 -1.325 1.185; C 2.666 -2.194 2.405; H 0.483 2.326 1.587; H 0.112 1.477 3.092; H 1.376 2.711 3.054; H 2.797 1.316 1.625; H 2.385 0.472 3.107; H 2.051 -1.965 0.372; H 3.358 -0.896 0.836; H 1.745 -2.679 2.733; H 3.055 -1.612 3.242; H 3.400 -2.969 2.173"}}, {"species": "HNEt2", "name": "diethylamine", "formula": "C4H11N", "smiles": "CCNCC", "spin": "singlet"}], "run_times": ["search over shapes, conformers and spins, with the learned potential OrbMol-v2, 4 runs (4 to 61 atoms): 11 to 2,053 s each on 4 vCPUs (AMD EPYC).", "PBE0-D3(BJ) relaxations and vibrations, in the DFT code, 2 runs (49 to 61 atoms): 660 to 1,316 s each on 32 vCPUs (AMD EPYC, Intel Xeon).", "single points in four functionals, with PBE0's charges and bond orders, in the DFT code, 3 runs (49 to 65 atoms): 300 to 563 s each on 32 vCPUs (AMD EPYC).", "PBE0-D3(BJ) relaxations and vibrations, in the DFT code, 2 runs (4 to 16 atoms): 7 to 40 s each on 4 vCPUs (AMD EPYC).", "single points in four functionals, with PBE0's charges and bond orders, in the DFT code, 2 runs (4 to 16 atoms): 15 to 66 s each on 4 vCPUs (AMD EPYC).", "PBE0 single points without and with spin–orbit coupling, in the DFT code, 2 runs (61 to 65 atoms): 39 to 45 s each on 32 vCPUs (AMD EPYC).", "PBE0 single points without and with spin–orbit coupling, in the DFT code, 2 runs (4 to 16 atoms): 3 to 6 s each on 4 vCPUs (AMD EPYC).", "PBE0 single points without and with spin–orbit coupling, in the DFT code (49 atoms): 52 s on 16 vCPUs (AMD EPYC).", "search for the saddle point, with the learned potential OrbMol-v2 (65 atoms): 6,522 s on 4 vCPUs (AMD EPYC).", "PBE0-D3(BJ) saddle search and vibrations, in the DFT code (65 atoms): 1,009 s on 32 vCPUs (AMD EPYC)."]}